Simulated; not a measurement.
{"formula": "Sr2NiGa", "space_group": "R3m", "property": "Bader charges", "method": {"name": "r²SCAN+rVV10, with Bader's analysis of the density", "program": "our DFT code", "known_error": "In our tests on over 100 crystals, our DFT code's and VASP's mean charges of an element differed by 0.01 e in the median, and by about 0.3 e at most, in perchlorates, where our DFT code's match a calculation with all the electrons."}, "notes": ["Sites are numbered by element in the order of the structure's list, and are given only where an element's atoms differ by 0.05 e or more.", "A Bader charge is not an oxidation state: in a salt it's usually smaller, and in an alloy it also counts how the atoms share the space.", "Our own script averages the atoms' charges, and gives any maximum of the density on a bond between two like atoms of a non-metal or metalloid to those atoms.", "Electrons between the atoms, as in an electride, count as an atom's unless the density has a maximum there."], "structure": {"cell": {"a": 4.221, "c": 24.39}, "sites": [["Sr", "3a", 0, 0, 0], ["Sr", "3a", 0, 0, 0.1708], ["Ni", "3a", 0, 0, 0.4186], ["Ga", "3a", 0, 0, 0.7521]], "relaxed_in": "r²SCAN+rVV10", "starting_structure": "a calculated one from the Alexandria database"}, "values": {"mean_charges_e": {"Sr": 0.91, "Ni": -1.06, "Ga": -0.76}, "charges_of_unlike_sites_e": {"Sr1": 0.88, "Sr2": 0.93}, "mean_basin_volumes_Å3": {"Sr": 35.8, "Ni": 26.1, "Ga": 27.7}}, "ground_state": {"method": "r²SCAN+rVV10", "program": "our DFT code", "energy_above_hull_meV_per_atom": 28, "magnetic_order": "none"}, "run_times": {"this_property": ["Our DFT code, r²SCAN+rVV10 single point with Bader charges (4 atoms, 2,048 k-points): 72 s on 4 vCPUs (AMD EPYC)."]}}